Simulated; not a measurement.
{"formula": "BaMg30FeO32", "space_group": "P4/mmm", "property": "electric field gradients and quadrupole couplings", "method": {"name": "r²SCAN+U (U = 2.5 eV on Fe)", "program": "dft", "known_error": "In our tests on 74 crystals, none a known magnet or with a U, 83 quadrupole couplings lay typically 10% from the measured ones, but small ones can be far off, and in four salts with nearly degenerate d orbitals Fe's Mössbauer splittings were mostly 1.6 to 3 times too large."}, "notes": ["The gradients are for atoms at rest. Vzz is the tensor's principal value of largest size. A coupling is the size of eQVzz/h, for the isotope's tabulated quadrupole moment Q (Stone, IAEA, INDC(NDS)-0833, 2021). A site's number counts its element's sites in the structure's order.", "The gradients are those of the magnetic state, whose order, uneven filling of the orbitals or slight distortion can give a site a gradient or an asymmetry that the structure's symmetry forbids. Where it makes a site's atoms differ, the largest is given. An NQR line leaves out the hyperfine field of that order, which would split it.", "The remaining notes are on the crystal's structure and ground state.", "In our tests on oxides, the gap in r²SCAN with a U missed measured ones by 0.5 eV on average, and was about as often too wide as too narrow.", "r²SCAN+U can choose the wrong magnetic order, or give one to a crystal that really has none."], "caution": "Some of these results are doubtful; see the notes after them.", "structure": {"cell": {"a": 8.569, "c": 8.529}, "sites": [["Ba", "1a", 0, 0, 0], ["Mg", "1c", 0.5, 0.5, 0], ["Mg", "1d", 0.5, 0.5, 0.5], ["Mg", "2e", 0, 0.5, 0.5], ["Mg", "2f", 0, 0.5, 0], ["Mg", "4j", 0.2574, 0.2574, 0], ["Mg", "4k", 0.2501, 0.2501, 0.5], ["Mg", "8s", 0.2594, 0, 0.257], ["Mg", "8t", 0.2511, 0.5, 0.2512], ["Fe", "1b", 0, 0, 0.5], ["O", "2g", 0, 0, 0.2778], ["O", "2h", 0.5, 0.5, 0.2511], ["O", "4i", 0, 0.5, 0.2541], ["O", "4l", 0.2784, 0, 0], ["O", "4m", 0.2629, 0, 0.5], ["O", "4n", 0.2557, 0.5, 0], ["O", "4o", 0.2525, 0.5, 0.5], ["O", "8r", 0.2492, 0.2492, 0.2495]], "relaxed_in": "r²SCAN+U (U = 2.5 eV on Fe)", "starting_structure": "a calculated one from the Materials Project"}, "values": {"sites": {"Ba": {"Vzz_1e21_V_per_m2": 1.36, "asymmetry": 0.0, "isotope": "137Ba", "quadrupole_coupling_size_MHz": 7.73, "highest_NQR_line_MHz": 3.87}, "Mg1": {"Vzz_1e21_V_per_m2": 0.63, "asymmetry": 0.0, "Vzz_axis": "along c (towards a neighbouring O)", "isotope": "25Mg", "quadrupole_coupling_size_MHz": 3.02, "highest_NQR_line_MHz": 0.907}, "Mg2": {"Vzz_1e21_V_per_m2": 0.074, "asymmetry": 0.0, "Vzz_axis": "along c (towards a neighbouring O)", "isotope": "25Mg", "quadrupole_coupling_size_MHz": 0.357, "highest_NQR_line_MHz": 0.107}, "Mg3": {"Vzz_1e21_V_per_m2": -1.25, "asymmetry": 0.91, "Vzz_axis": "at right angles to c (towards a neighbouring O)", "isotope": "25Mg", "quadrupole_coupling_size_MHz": 6.0, "highest_NQR_line_MHz": 1.61}, "Mg4": {"Vzz_1e21_V_per_m2": -4.58, "asymmetry": 0.08, "Vzz_axis": "at right angles to c (towards a neighbouring O)", "isotope": "25Mg", "quadrupole_coupling_size_MHz": 22.0, "highest_NQR_line_MHz": 6.6}, "Mg5": {"Vzz_1e21_V_per_m2": 0.44, "asymmetry": 0.58, "Vzz_axis": "at right angles to c", "isotope": "25Mg", "quadrupole_coupling_size_MHz": 2.11, "highest_NQR_line_MHz": 0.598}, "Mg6": {"Vzz_1e21_V_per_m2": -0.147, "asymmetry": 1.0, "isotope": "25Mg", "quadrupole_coupling_size_MHz": 0.707, "highest_NQR_line_MHz": 0.187}, "Mg7": {"Vzz_1e21_V_per_m2": -0.37, "asymmetry": 0.94, "Vzz_axis": "at 55° to its shortest bond (to O)", "isotope": "25Mg", "quadrupole_coupling_size_MHz": 1.8, "highest_NQR_line_MHz": 0.48}, "Mg8": {"Vzz_1e21_V_per_m2": -0.22, "asymmetry": 0.94, "Vzz_axis": "towards a neighbouring O", "isotope": "25Mg", "quadrupole_coupling_size_MHz": 1.04, "highest_NQR_line_MHz": 0.278}, "Fe": {"Vzz_1e21_V_per_m2": 4.71, "asymmetry": 0.0}, "O1": {"Vzz_1e21_V_per_m2": -3.38, "asymmetry": 0.0, "isotope": "17O", "quadrupole_coupling_size_MHz": 2.09, "highest_NQR_line_MHz": 0.627}, "O2": {"Vzz_1e21_V_per_m2": -0.48, "asymmetry": 0.0, "isotope": "17O", "quadrupole_coupling_size_MHz": 0.294, "highest_NQR_line_MHz": 0.088}, "O3": {"Vzz_1e21_V_per_m2": 1.2, "asymmetry": 0.2, "isotope": "17O", "quadrupole_coupling_size_MHz": 0.741, "highest_NQR_line_MHz": 0.221}, "O4": {"Vzz_1e21_V_per_m2": -5.51, "asymmetry": 0.01, "isotope": "17O", "quadrupole_coupling_size_MHz": 3.41, "highest_NQR_line_MHz": 1.02}, "O5": {"Vzz_1e21_V_per_m2": -0.28, "asymmetry": 0.71, "isotope": "17O", "quadrupole_coupling_size_MHz": 0.173, "highest_NQR_line_MHz": 0.048}, "O6": {"Vzz_1e21_V_per_m2": 0.93, "asymmetry": 0.33, "isotope": "17O", "quadrupole_coupling_size_MHz": 0.573, "highest_NQR_line_MHz": 0.168}, "O7": {"Vzz_1e21_V_per_m2": -0.45, "asymmetry": 0.38, "isotope": "17O", "quadrupole_coupling_size_MHz": 0.28, "highest_NQR_line_MHz": 0.082}, "O8": {"Vzz_1e21_V_per_m2": 0.25, "asymmetry": 0.25, "isotope": "17O", "quadrupole_coupling_size_MHz": 0.157, "highest_NQR_line_MHz": 0.047}}}, "ground_state": {"method": "r²SCAN+U", "program": "dft", "energy_above_hull_meV_per_atom": 90, "magnetic_order": "ferromagnetic", "kind_of_order_is_decided_in_this_method": false}, "notes_on_the_results": {"notes": ["Where the asymmetry is near 1, Vzz's sign and axis say little.", "The remaining notes are on the crystal's structure and ground state.", "The lowest calculated mixture of competing phases rests on the fitted energy of Fe, with which that metal's compounds are usually off by 0.1 eV for each of its atoms, and seldom by over 0.3. Alloys and other metal-rich compounds of Fe are left out in r²SCAN+U, and one of them might lower the mixture.", "The magnetic order is undecided, since the lowest states are too close to rank with confidence. The spins lie 8.5 Å or more apart and hardly couple, so they would be paramagnetic at all but the lowest temperatures.", "The electrons with a U may settle in several states, and this is the lowest that a search found in this cell."]}, "run_times": {"this_property": ["r²SCAN+U single point with electric field gradients (64 atoms, 54 k-points, spin-polarised): 65 s on 16 vCPUs (Intel Xeon)."]}}